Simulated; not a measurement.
{"fragment": "N(CH3)2", "formula": "C2H6N", "covered_by": "Cl*, 7 in the cell, or 7.5 a nm²", "face": "NiAl(110)", "about": "Part of a network of reactions for the thermal atomic layer deposition of NiAl on itself. The slab was cut from the crystal at rev-vdW-DF2's lattice (a = 2.881 Å), and is 6.2 Å thick, with its lowest 50% of atoms held and Al and Ni outermost. In rev-vdW-DF2 it had the lowest surface energy of 8 endings of 5 low-index faces that aren't polar, each in its smallest cell, at chemical potentials midway between those of the film's equilibria with its two neighbouring solids. In rev-vdW-DF2's tests of this slab with Cl, CO and an adatom, a finer k-mesh than the energies' moved an energy of adsorption by up to 0.02 eV (1.2%), a wider cell (where the site was the same) by 0.01 eV (1.1%), and more held layers by 0.04 eV (2.9%), where the percentages are of those energies' mean size.", "method": "Plane-wave PAW DFT in our DFT code. rev-vdW-DF2 made the structures and vibrations, from starts that learned potentials proposed, and r²SCAN+rVV10, optB88-vdW and RPBE are single points on those structures. optB88-vdW is close kin to rev-vdW-DF2, so their agreement shows little. RPBE has no dispersion, so it binds large fragments too weakly, to the slab and to each other. A star marks what is adsorbed. Energies are electronic, with no zero-point energy unless they say so. PET-MAD ran with D3 dispersion. The slab is Al32Ni32, with its lowest 32 atoms held, in a cell of 0.94 nm² by 22.5 Å, with a dipole correction. Its k-mesh is 2×2 shifted for structures and 3×3 for energies, which are extrapolated from a Gaussian smearing of 0.2 eV. Each energy had a search for lower electronic states. rev-vdW-DF2's also tested for a magnet, and the other methods have spin only where it found one. In a bond or a structure the slab's atoms are marked (s) and the layer's (l), and z is from the slab's highest atom under the layer alone. Atoms count as bonded within 1.22 times the sum of their covalent radii plus 0.1 Å, and hollows of different stacking aren't told apart. Wavenumbers are with the slab held still, so by the reduced mass the stretch of a bond to one of its atoms is too low, by up to about half where that atom is much the lighter. The layer is held still too, so the stretch of a heavy atom's bond to one of its light atoms can be several times too low. The layer's copies are spectators, and whatever the equation names is added to them. Every structure has that same count, which stay whole on the slab but are arranged anew, and its energy is taken against the layer alone, as its own search arranged it, which needn't be the lowest way. What is added can squeeze the spectators into the rest of a small cell, which can cost more than on a wide face at this coverage. Only a metal atom that is added, bare or in a complex, may bond to spectators, and not if one of its ligands is their like. Any other bond to one counts as another species, and so as another step. Whether such a layer would form, or last at a process's temperature, isn't tested here.", "the_layer_alone_in_rev-vdW-DF2": {"copies_by_their_bonds": {"Cl to 2 Al and 1 Ni": 7}}, "known_errors": ["Against 9 binding energies of H, O and small molecules on Ru, Rh and Ir, derived from measurements, the mean absolute error was 0.33 eV (29% of the mean size) in rev-vdW-DF2, 0.49 (43%) in r²SCAN+rVV10, 0.33 (29%) in optB88-vdW and 0.29 (25%) in RPBE. In rev-vdW-DF2, all of them were too strong. RPBE's error is mostly that of NH₃ and two alkanes, which it binds too weakly or not at all. In rev-vdW-DF2, 7 differences between them of over 0.2 eV (0.61 on average) were 25% off, and 100% had the right sign. So rev-vdW-DF2 missed our pass mark (0.2 eV and 25%, with differences under 50% off and 85% right in sign). Trends between faces are barely tested. No measured case had a halogen, a precursor or a large ligand, or was on Mo or a compound.", "That check is of clean faces. Among spectators only two values were checked, water's binding among O on Ru and CO's barrier to burning among O on Rh (with 0.44 of a layer, against the measured 0.5), and the mean absolute error was 0.18 eV (20% of the mean size) in rev-vdW-DF2, 0.33 (37%) in r²SCAN+rVV10, 0.18 (21%) in optB88-vdW and 0.27 (30%) in RPBE. These are too few for a pass.", "A lower arrangement may exist. A fragment that is no step's reactant has seldom had such a start.", "Of 161 random states and tops on covered faces, a search twice as long from another seed found one lower by over 0.1 eV for 29 (18%), by 1.12 eV at most, and only a higher one for 25. It found one for 1 of the 2 that had none.", "In 14 random cases with no spin in the narrower cells, VASP's r²SCAN+rVV10 gave the saddles' heights over their two ends within 0.008 eV of this program's on average (1.0% of their mean size), and 0.04 eV at worst."], "search": "The learned potential PET-MAD relaxed 56 starts, and then 32 changes to the lowest. Some were set aside, as it broke up (2 starts). Another learned potential relaxed the lowest again. DFT relaxed 5 of the proposed structures.", "reaction": "2 CH4(g) + NH3(g) → N(CH3)2* + 2.5 H2(g)", "its_energy_eV": {"covered": {"rev-vdW-DF2": 1.67, "r²SCAN+rVV10": 1.88, "optB88-vdW": 1.53, "RPBE": 3.28, "range": "1.75 eV, 84% of their mean size (0.35 eV without RPBE)", "signs": "agree"}, "clean": {"rev-vdW-DF2": 1.47, "r²SCAN+rVV10": 1.7, "optB88-vdW": 1.35, "RPBE": 2.61}}, "rise_from_the_clean_face_eV": {"rev-vdW-DF2": 0.2, "r²SCAN+rVV10": 0.18, "optB88-vdW": 0.19, "RPBE": 0.66, "range": "0.48 eV, 156% of their mean size (0.02 eV without RPBE)", "signs": "agree"}, "in_rev-vdW-DF2": {"bonded": "N to 2 Al", "bonded_on_the_clean_face": "N to 2 Al", "bonds_to_the_slab_Å": {"N5–Al(s)": [2.03, 2.07]}, "own_bonds_Å": {"C1–H2": 1.1, "C1–H3": 1.12, "C1–H4": 1.1, "C1–N5": 1.48, "N5–C6": 1.48, "C6–H7": 1.1, "C6–H8": 1.1, "C6–H9": 1.09}, "bader_charge_e": -0.78, "bader_charges_e": {"C1": 0.29, "H2": 0.03, "H3": -0.04, "H4": 0.03, "N5": -1.45, "C6": 0.29, "H7": 0.01, "H8": 0.01, "H9": 0.04}, "work_function_eV": {"the_layer_alone": 5.04, "with_it": 4.52}, "wavenumbers_cm-1": "132 194 210 238 265 277 322 421 530 887 1005 1060 1080 1118 1180 1342 1385 1418 1429 1441 1448 2730 2924 2948 2971 2999 3146", "to_the_nearest_spectators_Å": ["H9–Cl(l) 2.24", "H2–Cl(l) 2.59", "H4–Cl(l) 2.65"], "structure_Å": "C1 0.00 0.00 2.30; H2 -0.73 -0.56 2.90; H3 -0.58 0.49 1.47; H4 0.43 0.82 2.90; N5 1.06 -0.89 1.79; C6 1.67 -1.44 3.02; H7 0.87 -1.82 3.68; H8 2.21 -0.64 3.56; H9 2.36 -2.25 2.82; Al(s) 2.13 0.06 0.29; Al(s) 0.55 -2.12 0.25; Cl(l) 4.20 -2.93 1.72; Cl(l) -2.82 -1.58 1.75; Cl(l) 0.45 3.20 1.74"}, "run_times": ["a search for a fragment's layers with the learned potential PET-MAD (80 atoms): 1,263 s on 16 vCPUs (AMD EPYC).", "anneals by molecular dynamics, and relaxations with a learned potential, and not DFT (71 atoms): 109 s on one shared H100.", "relaxations with a learned potential, and not DFT, 2 runs (71 to 80 atoms): 2 s each on one shared H100.", "rev-vdW-DF2 relaxation of a slab in our DFT code, 10 runs (71 to 80 atoms): 41 to 135 s each on 16 vCPUs (AMD EPYC, Intel Xeon).", "rev-vdW-DF2 single point on a slab in our DFT code, with a search for lower electronic states, 3 runs (71 to 80 atoms): 35 to 230 s each on 16 vCPUs (AMD EPYC, Intel Xeon).", "a search for a fragment's poses with the learned potential PET-MAD (73 atoms): 365 s on 16 vCPUs (AMD EPYC).", "a search for a fragment's poses among spectators with the learned potential PET-MAD (80 atoms): 194 s on 16 vCPUs (AMD EPYC).", "r²SCAN+rVV10 single point on a slab in our DFT code, with a search for lower electronic states, 2 runs (71 to 80 atoms): 96 to 109 s each on 16 vCPUs (AMD EPYC).", "optB88-vdW single point on a slab in our DFT code, with a search for lower electronic states, 2 runs (71 to 80 atoms): 33 to 57 s each on 16 vCPUs (AMD EPYC).", "RPBE single point on a slab in our DFT code, with a search for lower electronic states, 2 runs (71 to 80 atoms): 26 to 84 s each on 16 vCPUs (AMD EPYC, Intel Xeon).", "rev-vdW-DF2 force constants of an adsorbate by finite differences in our DFT code, 2 runs (80 atoms): 267 to 415 s each on 16 vCPUs (AMD EPYC, Intel Xeon)."]}